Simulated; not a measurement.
{"formula": "YOF", "space_group": "P4/nmm", "property": "point defect", "of": {"defect": "O vacancy"}, "method": {"name": "r²SCAN supercell at one k-point, searched from several starting structures in PBEsol, corrected for its size, and set against HSE06's band edges", "program": "VASP 6.6.1, with our DFT code for the band edges and the permittivity, and pydefect 0.10.1 for the correction", "known_error": "Seven anion vacancies' levels were 0.6 eV from measured ones on average; formation energies were 0.5 eV off for Schottky and Frenkel pairs, nearly all in halides, and a like calculation of neutral oxygen vacancies was 0.8 eV off."}, "notes": ["Charges from +2 to −4 were calculated, in a supercell of 60 atoms whose images lie 10.2 Å apart. There, at one mean-value k-point, away from Γ, VASP relaxed 16 defect structures with PBEsol, and then, with r²SCAN, the best at each charge that the defect held. A relaxation stops, often at its first step in the second functional, once it is predicted to gain under 4 meV more in the first or 8 meV in the second, and that gain is counted. One that runs out of steps may have up to 50 meV left. The size correction (after Kumagai and Oba) uses a static permittivity of 9.2 to 15.8 by axis.", "A charge more negative than −2 would be unusual for this defect, and isn't counted. Its last electrons may be trapped on the host's atoms beside it. Whether a charge more negative than −2 is stable isn't known, since that turns on an energy that this method can't give.", "The remaining notes are on the crystal's structure and ground state.", "A real form can lie above another if it is made at high pressure or temperature. DFT can also misrank two forms, as r²SCAN puts rutile above anatase, and hcp Co above bcc.", "The gap in r²SCAN is typically 20 to 30% too narrow, by our tests."], "caution": "Some of these results are doubtful; see the notes after them.", "structure": {"origin_choice": 2, "cell": {"a": 3.833, "c": 5.45}, "sites": [["Y", "2c", 0.25, 0.25, 0.2113], ["O", "2a", 0.75, 0.25, 0], ["F", "2b", 0.75, 0.25, 0.5]], "relaxed_in": "r²SCAN", "starting_structure": "a calculated one from the Materials Project"}, "values": {"host_band_gap_eV": 6.64, "stable_charges": [2, 1, 0, -1, -2], "further_charges_may_be_stable": true, "transition_levels": [{"charges": "+2/+1", "above_valence_band_eV": 4.11, "below_conduction_band_eV": 2.53}, {"charges": "+1/0", "above_valence_band_eV": 4.6, "below_conduction_band_eV": 2.03}, {"charges": "0/-1", "above_valence_band_eV": 5.95, "below_conduction_band_eV": 0.69}, {"charges": "-1/-2", "above_valence_band_eV": 6.14, "below_conduction_band_eV": 0.5}], "formation_energy_with_fermi_level_at_valence_band_top_eV": {"+2": -8.1, "+1": -3.99, "0": 0.62, "-1": 6.56, "-2": 12.7}, "formation_energy_with_fermi_level_in_mid_gap_eV": -1.46, "growth_for_these_energies": {"favours_the_defect": "most", "chemical_potentials_from_elements_at_0_K_eV": {"O": -6.52}, "in_equilibrium_with": ["elemental Y", "solid Y₃O₂F₅ (structure by analogy)"]}, "opposite_growth": {"chemical_potentials_from_elements_at_0_K_eV": {"O": -1.1}, "in_equilibrium_with": ["O₂ gas at 1000 K and 1 bar"], "adds_to_formation_energy_eV": 5.42}, "unpaired_electrons": {"+2": 0, "+1": 1, "0": 0, "-1": 1, "-2": 0}, "capture_of_a_carrier": {"charge_before": 1, "captures": "hole", "zero_phonon_line_eV": 4.11, "relaxation_energy_eV": 1.74, "mean_phonon_energy_meV": 44, "huang_rhys_factor": 39.6, "classical_barrier_to_nonradiative_capture_eV": 0.81, "emission_peak_if_radiative_eV": 2.37, "emission_width_at_300_K_eV": 0.78}}, "ground_state": {"method": "r²SCAN", "program": "our DFT code", "energy_above_hull_meV_per_atom": 17, "magnetic_order": "none"}, "notes_on_the_results": {"notes": ["Aligned by the mean electrostatic potential, HSE06's valence-band top lies 0.73 eV below r²SCAN's, and its conduction-band bottom 0.34 eV above r²SCAN's, whose gap is 5.57 eV with the supercell's settings. Unless it is said below, a deep level stays put while those edges move, so its depth changes by that edge's shift.", "At a charge of +2, its 4 nearest Y (at first 2.24 Å away) move about 0.25 Å outwards, its 4 nearest O (at first 2.71 Å away) move about 0.25 Å inwards, and its 2 nearest F (at first 2.73 Å away) move about 0.25 Å inwards. At a charge of +1, with one unpaired electron and 76% of the atoms' spin on four Y, its 4 nearest Y (at first 2.24 Å away) move about 0.1 Å outwards, its 4 nearest O (at first 2.71 Å away) move about 0.1 Å inwards, and its 2 nearest F (at first 2.73 Å away) move about 0.05 Å inwards. At a charge of 0, its 4 nearest Y (at first 2.24 Å away) move by under 0.05 Å on average, its 4 nearest O (at first 2.71 Å away) move about 0.05 Å inwards, and its 2 nearest F (at first 2.73 Å away) move by under 0.05 Å on average. At a charge of −1, with one unpaired electron and 58% of the atoms' spin on three Y, its 4 nearest Y (at first 2.24 Å away) move about 0.05 Å inwards, its 4 nearest O (at first 2.71 Å away) move by under 0.05 Å on average, and its 2 nearest F (at first 2.73 Å away) move about 0.05 Å outwards. At a charge of −2, its 4 nearest Y (at first 2.24 Å away) move about 0.1 Å inwards, its 4 nearest O (at first 2.71 Å away) move by under 0.05 Å on average, and its 2 nearest F (at first 2.73 Å away) move about 0.05 Å outwards.", "At a charge of +1 the defect can capture a hole from the valence-band top, which frees 4.11 eV. The atoms then move, by 3.4 amu^½ Å in mass-weighted distance, and give 1.74 eV to phonons, so the emission peaks at 2.37 eV. Of that relaxation, 0.51 eV is the correction for the cell's size, mostly for the ions' polarisation beyond it. The motion and its forces are only those within the cell. By the forces that set off that motion, the phonons' mean energy is 44 meV, and so the Huang–Rhys factor is 40. That makes the band 0.65 eV wide at half its height in the cold, and 0.78 eV at 300 K. The two states' parabolas cross 0.81 eV up, which is the classical barrier to capture without light. Any error in HSE06's gap passes into these energies. Stiff modes rule the phonons' mean energy, so the Huang–Rhys factor is a lower bound. The hole is taken from its band's edge, though by this method it first traps itself in this crystal, by 0.90 eV, which would lower the zero-phonon line by as much. In our tests in GaN, this method's emission peaks were 0.15 to 0.9 eV too low.", "These numbers aren't settled, and are only for information. With the Fermi level at the valence-band top, the formation energy came out at 19.14 eV at a charge of −3 and 25.82 eV at −4. Counted from the valence-band top, the runs put the level (−2/−3) at 6.44 eV.", "F₂ and O₂ are taken as no richer than at 1000 K and 1 bar, and all else is at 0 K. With the Fermi level less than 4.05 eV above the valence-band top, or less than 0.28 eV below the conduction-band bottom, its energy is below zero, so it would form until it had pushed the Fermi level back.", "By this method, the last electron at a charge of −1 and −2 is bound hardly more deeply, if at all, than one that traps itself in the perfect crystal, which gains perhaps 0.66 eV with its self-interaction avoided. So it may belong or pass to the host, and those charges may not be stable. The charge −1 is stable by only 0.10 eV, which is within this method's error, so it may not be stable at all. HSE06 often makes so wide a gap too narrow, by a few tenths of an eV or, in the widest, by over 2 eV, so levels may lie further from one edge or both than is given, and one just inside the true gap may be missed. The edges' error also passes into the formation energies of charged states, and of those with a shallow or localised carrier.", "The remaining notes are on the crystal's structure and ground state.", "The crystal lies 17 meV per atom above another structure of this formula, a measured one (COD 2106385) in space group R-3m."]}, "run_times": {"this_property": ["Our DFT code, r²SCAN single point (6 atoms, 108 k-points): 4 s on 4 vCPUs (AMD EPYC).", "Our DFT code, HSE06 single point with band energies (6 atoms, 64 k-points, bands at 4 k-points): 15 s on 16 vCPUs (AMD EPYC).", "Our DFT code, r²SCAN single point with band energies (6 atoms, 216 k-points, bands at 4 k-points): 5 s on 4 vCPUs (AMD EPYC).", "Our DFT code, r²SCAN DFPT Γ-point phonons, permittivity and Born charges with their ground state (6 atoms, 108 k-points, 108-point k-mesh for the density and further k-points of its own for the field's response): 17 s on 4 vCPUs (AMD EPYC).", "pydefect, finite-size charge corrections, 22 runs: 2 to 3 s each on 4 vCPUs (AMD EPYC), summing to 48 s.", "Its runs, timed or not, include those on the perfect crystal, and any on an element, but not those behind its hull of competing phases."]}}